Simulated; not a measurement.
{"step": "Ir(EtCp)(CO)2* → Ir(CO)2* + (EtCp)*", "covered_by": "CO*, 9 in the cell, or 5.6 a nm²", "abbreviations": {"EtCp": "ethylcyclopentadienyl, C7H9"}, "face": "Ir(111)", "about": "Part of a network of reactions for the thermal atomic layer deposition of Ir on itself. The slab was cut from the crystal at rev-vdW-DF2's lattice (a = 3.859 Å), and is 11.1 Å thick, with its lowest 67% of atoms held. In rev-vdW-DF2's tests of this slab with Cl, CO and an adatom, a finer k-mesh than the energies' moved an energy of adsorption by up to 0.02 eV (1.0%), a wider cell (where the site was the same) by 0.05 eV (2.3%), and more held layers by 0.06 eV (2.9%), where the percentages are of those energies' mean size.", "method": "Plane-wave PAW DFT in our DFT code. rev-vdW-DF2 made the structures and vibrations, from starts that learned potentials proposed, and r²SCAN+rVV10, optB88-vdW and RPBE are single points on those structures. optB88-vdW is close kin to rev-vdW-DF2, so their agreement shows little. RPBE has no dispersion, so it binds large fragments too weakly, to the slab and to each other. A star marks what is adsorbed. Energies are electronic, with no zero-point energy unless they say so. PET-MAD ran with D3 dispersion. The slab is Ir150, with its lowest 100 atoms held, in a cell of 1.61 nm² by 30 Å, with a dipole correction. Its k-mesh is 2×2 shifted for structures and 3×3 shifted for energies, which are extrapolated from a Gaussian smearing of 0.2 eV. Each energy had a search for lower electronic states. rev-vdW-DF2's also tested for a magnet, and the other methods have spin only where it found one. In a bond or a structure the slab's atoms are marked (s) and the layer's (l), and z is from the slab's highest atom under the layer alone. Atoms count as bonded within 1.22 times the sum of their covalent radii plus 0.1 Å, and hollows of different stacking aren't told apart. Wavenumbers are with the slab held still, so by the reduced mass the stretch of a bond to one of its atoms is too low, by up to about half where that atom is much the lighter. The layer is held still too, so the stretch of a heavy atom's bond to one of its light atoms can be several times too low. The layer's copies are spectators, and whatever the equation names is added to them. Every structure has that same count, which stay whole on the slab but are arranged anew, and its energy is taken against the layer alone, as its own search arranged it, which needn't be the lowest way. What is added can squeeze the spectators into the rest of a small cell, which can cost more than on a wide face at this coverage. Only a metal atom that is added, bare or in a complex, may bond to spectators, and not if one of its ligands is their like. Any other bond to one counts as another species, and so as another step. Whether such a layer would form, or last at a process's temperature, isn't tested here. Each reactant and product is at its lowest found, in a cell of its own with the whole layer. But Ir(EtCp)(CO)2* was sought by landing the free molecule, so a lower form may lie behind a barrier. A path may pass through such a form, and the values still count from the given one.", "the_layer_alone_in_rev-vdW-DF2": {"copies_by_their_bonds": {"C to 1 Ir": 9}}, "search": "The learned potential PET-MAD began 32 scans, tried tops in 64 further arrangements of the spectators, and refined the lowest. DFT tried 3 of its lowest paths, and a lower one may exist. Moves between sites, of the spectators too, are taken to be faster than the step.", "known_errors": ["Against 15 barriers of small molecules on Ru, Rh, Ir and NiAl, derived from measurements (three are those of functionals that match molecular beams, one of them RPBE), the mean absolute error was 0.41 eV (46% of the mean size) in rev-vdW-DF2, 0.50 (55%) in r²SCAN+rVV10, 0.35 (39%) in optB88-vdW and 0.16 (18%) in RPBE. On average rev-vdW-DF2 put the 7 from the gas 0.56 eV (77%) too low, the 5 splittings on the surface 0.29 eV (31%) too low and the 3 recombinations 0.28 eV (22%) too high. In rev-vdW-DF2, 29 differences between them of over 0.2 eV (0.87 on average) were 58% off, and 86% had the right sign. So rev-vdW-DF2 missed our pass mark (0.2 eV and 25%, with differences under 50% off and 85% right in sign). RPBE met it. Trends between faces are barely tested. No measured case had a halogen, a precursor or a large ligand, or was on Mo or a silicide.", "In all 26 whole reactions that were checked against tabulated enthalpies (of metal halides, carbonyls and RuO₄), all four methods put the way from the gaseous precursor to the film too far uphill, by a mean 1.6 to 1.9 eV a molecule (47% to 57% of the mean size). Their spread doesn't show this error, and how it's shared among the steps is unknown.", "That check is of clean faces. Among spectators only two values were checked, water's binding among O on Ru and CO's barrier to burning among O on Rh (with 0.44 of a layer, against the measured 0.5), and the mean absolute error was 0.18 eV (20% of the mean size) in rev-vdW-DF2, 0.33 (37%) in r²SCAN+rVV10, 0.18 (21%) in optB88-vdW and 0.27 (30%) in RPBE. These are too few for a pass.", "A lower arrangement may exist. A fragment that is no step's reactant has seldom had such a start.", "Of 161 random states and tops on covered faces, a search twice as long from another seed found one lower by over 0.1 eV for 29 (18%), by 1.12 eV at most, and only a higher one for 25. It found one for 1 of the 2 that had none.", "In 14 random cases with no spin in the narrower cells, VASP's r²SCAN+rVV10 gave the saddles' heights over their two ends within 0.008 eV of this program's on average (1.0% of their mean size), and 0.04 eV at worst."], "outcome": "The top is a saddle that was converged on DFT's forces, with a negative curvature along its mode. DFT relaxations from its two sides gave the structures before and after it. Those could stop at 0.05 eV/Å, so either may be a shelf and no true minimum.", "top_above_the_reactants_eV": {"covered": {"rev-vdW-DF2": 0.25, "r²SCAN+rVV10": 0.22, "optB88-vdW": 0.31}, "clean": {"rev-vdW-DF2": 0.39, "r²SCAN+rVV10": 0.41, "optB88-vdW": 0.43, "RPBE": 0.29}}, "top_above_the_free_molecule_eV": {"covered": {"rev-vdW-DF2": -2.41, "r²SCAN+rVV10": -3.01, "optB88-vdW": -2.4, "RPBE": 1.0, "range": "4.01 eV, 182% of their mean size (0.61 eV without RPBE)", "signs": "differ, but only by RPBE's"}, "clean": {"rev-vdW-DF2": -3.24, "r²SCAN+rVV10": -3.81, "optB88-vdW": -3.14, "RPBE": -0.79}}, "rise_of_the_top_from_the_clean_face_eV": {"rev-vdW-DF2": 0.84, "r²SCAN+rVV10": 0.8, "optB88-vdW": 0.74, "RPBE": 1.79, "range": "1.05 eV, 101% of their mean size (0.10 eV without RPBE)", "signs": "agree"}, "rates": {"about": "By transition-state theory, at kT/h over the highest in free energy of the top and the two sides, with no tunnelling, diffusion or count of equivalent paths. Where two fragments meet, a constant is per site, and is to be multiplied by both coverages. The adsorbate's atoms vibrate harmonically on a rigid slab, with imaginary modes and those under 50 cm⁻¹ raised to that, which understates the entropy of what is loosely bound. They leave out the layer's own vibrations and the entropy of its arrangements. The products apart have no energy here, so no rise to them is counted.", "°C": [200, 300, 400], "forward": {"rev-vdW-DF2_zero_point_change_to_the_top_eV": -0.08, "rev-vdW-DF2_prefactor_over_the_top_at_300_°C_per_s": "1.7e+13", "log10_rate_constant_per_s": {"rev-vdW-DF2": [11.4, 11.7, 12.0], "r²SCAN+rVV10": [11.7, 12.0, 12.2], "optB88-vdW": [10.7, 11.2, 11.6], "RPBE": [6.5, 7.7, 8.6], "range": [5.2, 4.3, 3.6], "range_without_RPBE": [1.0, 0.8, 0.6]}}, "from_the_gas": {"about": "Of an ideal gas that is trapped at every collision, and then either leaves or takes this step, on 15 sites a nm². It assumes a free way to where the path begins, which may be a ready hole in the layer, so the real chance may be orders of magnitude lower.", "collisions_per_site_and_s_at_10_Pa": [4400.0, 4000.0, 3700.0], "log10_chance_per_collision_if_the_way_in_is_free": {"rev-vdW-DF2": [0.0, 0.0, 0.0], "r²SCAN+rVV10": [0.0, 0.0, 0.0], "optB88-vdW": [0.0, 0.0, 0.0], "RPBE": [-16.7, -14.8, -13.5], "range": [16.7, 14.8, 13.5], "range_without_RPBE": [0.0, 0.0, 0.0]}}}, "in_rev-vdW-DF2": {"apart": {"Ir(EtCp)(CO)2*": "Ir to 3 Ir; C to 1 Ir (×2)"}, "along_the_path": {"before": {"eV_against_the_top_on_the_structures_mesh": -0.3, "parting_Ir1–C16_Å": 2.15, "bonded": "Ir to 2 Ir; C to 1 Ir (×4)"}, "top": {"eV_against_the_top_on_the_structures_mesh": 0.0, "parting_Ir1–C16_Å": 2.54, "bonded": "Ir to 3 Ir; C to 1 Ir (×4)"}, "after": {"eV_against_the_top_on_the_structures_mesh": -0.36, "parting_Ir1–C16_Å": 3.03, "bonded": "Ir to 3 Ir; C to 1 Ir (×5)"}}, "at_the_top": {"bonds_to_the_slab_Å": {"Ir1–Ir(s)": [2.6, 2.66, 2.72], "C9–Ir(s)": [2.27], "C10–Ir(s)": [2.2], "C12–Ir(s)": [2.15], "C14–Ir(s)": [2.2]}, "own_bonds_Å": {"C2–C6": 1.53, "C6–C9": 1.5, "C9–C10": 1.45, "C10–C12": 1.48, "C12–C14": 1.5, "C9–C16": 1.47, "C14–C16": 1.45, "Ir1–C18": 1.89, "C18–O19": 1.15, "Ir1–C20": 1.88, "C20–O21": 1.16}, "bader_charge_e": 0.1, "bader_charges_e": {"Ir1": 0.38, "C2": 0.03, "C6": 0.06, "C9": -0.05, "C10": -0.09, "C12": -0.09, "C14": -0.08, "C16": -0.1, "C18": 0.95, "O19": -1.09, "C20": 0.94, "O21": -1.09}, "work_function_eV": {"the_layer_alone": 6.1, "with_it": 5.54}, "wavenumbers_cm-1": "205i 52 63 68 71 83 90 96 105 141 148 166 188 226 277 342 371 402 407 412 455 469 493 498 510 586 597 650 754 779 833 866 900 935 941 950 965 1011 1029 1034 1140 1172 1219 1234 1269 1280 1307 1354 1373 1423 1443 1447 1972 2012 2906 2923 2948 2984 3014 3025 3033 3042 3088", "to_the_nearest_spectators_Å": ["H15–C(l) 2.51", "H13–C(l) 2.54", "H13–O(l) 2.56"], "structure_Å": "Ir1 0.00 0.00 1.89; C2 -0.16 3.59 4.38; H3 0.69 4.15 4.80; H4 -0.06 2.54 4.68; H5 -1.08 3.98 4.84; C6 -0.23 3.75 2.86; H7 -0.38 4.82 2.61; H8 -1.11 3.21 2.46; C9 1.02 3.29 2.17; C10 2.14 4.16 1.93; H11 2.14 5.20 2.26; C12 3.40 3.38 1.84; H13 4.22 3.69 2.51; C14 2.97 1.95 1.96; H15 3.66 1.24 2.43; C16 1.58 1.93 2.36; H17 1.29 1.32 3.23; C18 0.51 -1.46 2.98; O19 0.82 -2.37 3.61; C20 -1.41 0.57 2.99; O21 -2.35 0.81 3.63; Ir(s) 1.29 -0.98 -0.22; Ir(s) -0.13 1.44 -0.26; Ir(s) -1.44 -0.93 -0.22; Ir(s) 1.22 3.80 -0.03; Ir(s) 3.96 3.74 -0.20; Ir(s) 2.64 1.40 -0.14; C(l) 4.06 -1.16 1.83; C(l) 6.65 3.57 1.78; O(l) 4.89 6.12 2.92"}}, "notes": ["Ir(EtCp)(CO)2* is bound differently on the clean face (Ir to 3 Ir; C to 1 Ir (×5)), so the two faces' values are of unlike states.", "In RPBE the reactant lies above the free molecule at this structure, so barriers and rates from that state mean little there."], "doubts": ["The barrier to getting through the layer from the gas has no estimate here, and may be what limits this step.", "Some of these results are doubtful; see the notes after them."], "notes_on_the_results": {"doubts": ["Ir(EtCp)(CO)2* on the clean face has a ring that lies on the slab, and holds its Ir by only one carbon, so it's well on the way to splitting."]}, "run_times": ["a search for a fragment's layers with the learned potential PET-MAD (212 atoms): 5,103 s on 16 vCPUs (AMD EPYC).", "anneals by molecular dynamics, and relaxations with a learned potential, and not DFT (168 atoms): 141 s on one shared H100.", "relaxations with a learned potential, and not DFT (168 atoms): 1 s on one shared H100.", "rev-vdW-DF2 relaxation of a slab in our DFT code, 4 runs (168 atoms): 200 to 463 s each on 16 vCPUs (AMD EPYC, Intel Xeon).", "a run of our DFT code that needed more memory, 3 runs (168 to 189 atoms): 268 to 694 s each on 16 vCPUs (AMD EPYC, Intel Xeon).", "rev-vdW-DF2 single point on a slab in our DFT code, with a search for lower electronic states, 3 runs (168 to 189 atoms): 722 to 1,028 s each on 32 vCPUs (AMD EPYC, Intel Xeon).", "a search for a fragment's poses with the learned potential PET-MAD (171 atoms): 3,372 s on 16 vCPUs (AMD EPYC).", "a search for a step's saddles with the learned potential PET-MAD, 2 runs (171 to 189 atoms): 2,413 to 3,447 s each on 16 vCPUs (AMD EPYC, Intel Xeon).", "a search for a fragment's poses among spectators with the learned potential PET-MAD (189 atoms): 3,849 s on 16 vCPUs (Intel Xeon).", "rev-vdW-DF2 search for a saddle and its ends in our DFT code, with the learned potential PET-MAD choosing the steps (189 atoms): 2,496 s on 16 vCPUs (AMD EPYC).", "r²SCAN+rVV10 single point on a slab in our DFT code, with a search for lower electronic states, 2 runs (168 to 189 atoms): 903 to 980 s each on 16 vCPUs (AMD EPYC, Intel Xeon).", "optB88-vdW single point on a slab in our DFT code, with a search for lower electronic states, 2 runs (168 to 189 atoms): 270 to 346 s each on 16 vCPUs (AMD EPYC, Intel Xeon).", "RPBE single point on a slab in our DFT code, with a search for lower electronic states, 2 runs (168 to 189 atoms): 236 to 304 s each on 16 vCPUs (AMD EPYC, Intel Xeon).", "rev-vdW-DF2 single point on a slab in our DFT code, with a search for lower electronic states (168 atoms): 275 s on 16 vCPUs (Intel Xeon).", "rev-vdW-DF2 force constants of an adsorbate by finite differences in our DFT code, 4 runs (189 atoms): 1,782 to 4,223 s each on 16 vCPUs (AMD EPYC, Intel Xeon)."]}